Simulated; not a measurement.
{"formula": "V3Ga", "space_group": "Pm-3n", "property": "relaxed structure and ground state", "method": {"name": "r²SCAN+rVV10", "program": "dft", "in_general": "The crystal is relaxed with density functional theory in a plane-wave PAW code, using r²SCAN+rVV10, with spin. That is r²SCAN, a meta-GGA functional, with the nonlocal rVV10 term for dispersion forces. DFT starts from a learned potential's guess (PET-MAD or PET-OMat) where that lies near the starting structure, and from the starting structure too where the guess goes far. A few collinear magnetic orders are tried wherever a moment survives, and the relaxation keeps the starting symmetry unless such an order lowers it. All this is at 0 K, for perfectly ordered crystals, without zero-point energy, spin–orbit coupling or a Hubbard U.", "caveats": ["In our tests, without rVV10, r²SCAN made most magnetic metals' net moments too large, a few by over half. A weak moment can be several times too large, and even a large one may not be real."]}, "notes": ["In our tests, without rVV10, r²SCAN made most magnetic metals' net moments too large, a few by over half. A weak moment can be several times too large, and even a large one may not be real."], "structure": {"cell": {"a": 4.798}, "sites": [["V", "6c", 0.25, 0, 0.5], ["Ga", "2a", 0, 0, 0]], "relaxed_in": "r²SCAN+rVV10", "starting_structure": "a calculated one from the Materials Project", "before_relaxation": {"space_group": "Pm-3n", "cell": {"a": 4.764}, "sites": [["V", "6c", 0.25, 0, 0.5], ["Ga", "2a", 0, 0, 0]]}}, "values": {"volume_Å3_per_atom": 13.81, "density_g_per_cm3": 6.69, "formation_energy_eV_per_atom": -0.251, "cohesive_energy_eV_per_atom": 4.71, "band_gap_eV": 0.0, "magnetic_order": "antiferromagnetic", "net_spin_moment_μB_per_formula_unit": 0.0, "largest_atomic_spin_moment_μB": 1.14}, "notes_on_the_results": {"notes": ["Relaxed V₃Ga: space group Pm-3n, 8 atoms in the primitive cell, 13.81 Å³ per atom, 6.69 g/cm³", "Neighbours: V has 10 V (2 at 2.40 and 8 at 2.94 Å) and 4 Ga at 2.68 Å. Ga has 12 V at 2.68 Å [icosahedron].", "Formation energy: −0.251 eV per atom, from bcc V (space group Im-3m) and α-Ga (space group Cmce).", "Magnetism: antiferromagnetic, with no net moment. Spins are opposed in all of the V–V pairs at 2.40 Å and in half at 2.94 Å. The spins form alternating (111) layers, 1.4 Å apart. The moments within atomic spheres, whose radii are about 0.4 of each atom's shortest bond and so grow with it, are V ±1.14 μB.", "This is the lowest state found from 11 collinear starts. On the structure relaxed from parallel spins, rougher runs with fewer k-points give the states these energies in meV per V, by the share of V–V pairs that are opposed: 2/3 at 2.37 Å and 2/3 at 2.91 Å (0.5 to 1.0 μB on V), −7.5; parallel (0.4 μB on V), 0; this order (all at 2.37 Å and half at 2.91 Å), +5.9; all at 2.37 Å (0.5 μB on only 1/3 of the V), +10.3. With each relaxed and with the full k-points, this state lies 17.0 meV per V below parallel spins. The order that is lowest in the list ends 7.3 meV per V above this one. The list leaves out further states, from +10.8 up.", "This order strains the crystal by up to 0.8% and shifts atoms by up to 0.05 Å, which is averaged out in the structure above.", "Band gap (r²SCAN+rVV10): none, so it is a metal. The density of states at the Fermi level, averaged over about 0.1 eV, is 0.88 per eV per atom."]}, "run_times": {"this_calculation": ["r²SCAN+rVV10 single point, 9 runs (8 atoms): from 4 s (500 k-points, light settings) to 11 s (500 k-points, spin-polarised, light settings) on 4 vCPUs (AMD EPYC), summing to 58 s.", "r²SCAN+rVV10 single point, 5 runs (spin-polarised): from 8 s (16 atoms, 250 k-points, light settings) to 15 s (16 atoms, 432 k-points) on 16 vCPUs (AMD EPYC), summing to 58 s.", "r²SCAN+rVV10 relaxation, 4 runs (spin-polarised): from 6 s (8 atoms, 500 k-points, 4 steps) to 44 s (8 atoms, 500 k-points, 11 steps) on 16 vCPUs (AMD EPYC), summing to 72 s.", "r²SCAN+rVV10 single point, 2 runs (8 atoms, 500 k-points, spin-polarised, light settings): 25 to 56 s each on 4 vCPUs (AMD EPYC).", "r²SCAN+rVV10 single point, 2 runs (8 atoms, 500 k-points, spin-polarised, light settings): 22 to 58 s each on 16 vCPUs (AMD EPYC).", "r²SCAN+rVV10 single point with band energies (8 atoms, 864 k-points, bands at 213 k-points, spin-polarised): 17 s on 16 vCPUs (AMD EPYC).", "Together these used 70 vCPU-minutes."]}}